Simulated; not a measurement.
{"formula": "CsK2Sc(PO4)2", "space_group": "P-3m1", "property": "refractive index and optical absorption", "method": {"name": "r²SCAN by independent particles, moved to HSE06's gap, without excitons, local fields, phonons or spin–orbit coupling", "program": "dft", "known_error": "In our tests on 54 crystals with direct gaps over 1.2 eV, it missed the refractive index measured below the gap by 3% on average, while Abbe numbers were about a quarter too high, and absorption near the edge was often only half the measured."}, "notes": ["The onsets share the error of HSE06's gap. In our tests on 19 crystals other than halides to which it gave over 6 eV, HSE06 missed the measured gap, mostly an edge of absorption, by 0.65 eV on average, and was usually too narrow.", "The remaining notes are on the crystal's structure and ground state.", "The gap in r²SCAN is typically 20 to 30% too narrow, by our tests."], "values": {"refractive_index_at_long_wavelengths": 1.65, "electronic_permittivity": 2.74, "refractive_index_at_589_nm": 1.67, "refractive_index_at_589_nm_by_polarisation": {"across c": 1.67, "along c": 1.66}, "birefringence_at_long_wavelengths": 0.011, "birefringence_at_589_nm": 0.012, "abbe_number": 61, "onset_of_direct_absorption_at_1_per_μm_eV": 6.36, "onset_above_band_gap_eV": 0.21, "onset_of_direct_absorption_at_10_per_μm_eV": 6.68, "direct_absorption_at_589_nm_per_μm": 0, "efficiency_of_an_ideal_solar_cell_0.5_μm_thick_by_direct_absorption_percent": 0.0}, "structure": {"cell": {"a": 5.507, "c": 7.863}, "sites": [["Cs", "1a", 0, 0, 0], ["K", "2d", "1/3", "2/3", 0.2563], ["Sc", "1b", 0, 0, 0.5], ["P", "2d", "1/3", "2/3", 0.7201], ["O", "2d", "1/3", "2/3", 0.9125], ["O", "6i", 0.1807, 0.8193, 0.6519]], "relaxed_in": "r²SCAN", "starting_structure": "a measured one from the Crystallography Open Database"}, "ground_state": {"method": "r²SCAN", "program": "dft", "energy_above_hull_meV_per_atom": 0, "magnetic_order": "none"}, "notes_on_the_results": {"notes": ["Every transition is moved up by 1.42 eV, which makes the least direct gap 6.28 eV, as in HSE06. The band gap in HSE06 is 6.15 eV, and without phonons nothing is absorbed between the two.", "The transition across r²SCAN's least direct gap, at A, is forbidden or nearly so: its Kane energy 2|p|²/m is under 0.01 eV. The first transition at that point whose mean Kane energy is 1 eV or more lies 0.63 eV higher.", "Some polarisation reaches 1 per μm at 6.34 eV, and at 6.46 eV all of them do, a spread of 0.12 eV. By axis, it is first reached at 6.34 eV across c and 6.46 eV along c.", "Up to 13 eV, the mean ε₂, smoothed, has peaks of 2.1 at 7.2 eV, 1.3 at 8.4 eV, 2.8 at 10.4 eV and 2.7 at 12.1 eV."]}, "run_times": {"this_property": ["HSE06 single point with band energies (14 atoms, 36 k-points, bands at 3 k-points): 20 s on 16 vCPUs (AMD EPYC).", "r²SCAN single point with independent-particle optics, 2 runs (14 atoms, 100 k-points): 17 s (1 k-point for the optics, 33 empty bands) and 4.3 min (49 empty bands) on 4 vCPUs (AMD EPYC).", "Together these used 24 vCPU-minutes."]}}